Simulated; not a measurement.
{"formula": "Mg14NiFeO16", "space_group": "P4/mmm", "property": "relaxed structure and formation energy", "method": {"name": "r²SCAN+U (U = 2.4 eV on Ni and 2.5 eV on Fe)", "program": "dft", "known_error": "On oxides and halides with a U in our tests, it missed measured formation enthalpies by 0.03 eV per atom and volumes by 1% on average. Its competing phases and elements may have used any of our builds. Put on one zero, their energies agreed within 0.13 meV per atom in nine of ten, but about one magnetic run in fifty ended in another state."}, "notes": ["A learned potential took the relaxation's first steps, and DFT finished it. No distortion of lower symmetry was looked for, except any that an order of spins or orbitals brings, so the crystal may be unstable against one.", "The hull is built from a list of measured and predicted phases of these elements, in the same method. Most of those were relaxed by a learned potential and then loosely by DFT, which in a few left the potential's cell as it was.", "The energies of the metals with a U, and of O₂, F₂ and Cl₂, each have a shift that is fitted to measured formation enthalpies.", "A label such as Mg1 counts that element's sites, in the structure's order.", "The formation energy is relative to hcp Mg, Ni's fitted energy, Fe's fitted energy and O₂'s fitted energy.", "The relaxed crystal is itself among the listed phases, one from the Materials Project.", "In our tests on oxides, the gap in r²SCAN with a U missed measured ones by 0.5 eV on average, and was about as often too wide as too narrow.", "r²SCAN+U can choose the wrong magnetic order, or give one to a crystal that really has none."], "caution": "Some of these results are doubtful; see the notes after them.", "values": {"formation_energy_eV_per_atom": -2.832, "energy_above_hull_meV_per_atom": 10, "band_gap_eV": 2.85, "density_g_per_cm3": 3.95, "volume_Å3_per_atom": 9.35, "magnetic_order": "antiferromagnetic", "kind_of_order_is_decided_in_this_method": true, "net_moment_μB_per_formula_unit": 0.0, "dimensions_of_bonding": 3, "is_polar": false, "nearest_neighbours_Å": {"Mg–O": 2.06, "Fe–O": 2.1, "Ni–O": 2.1}, "neighbours": {"Mg1, Mg2, Mg3 and Mg4": "6 O at 2.06 to 2.13 Å [MgO₆ octahedron]", "Ni": "6 O (2 at 2.10 and 4 at 2.11 Å) [NiO₆ octahedron]", "Fe": "6 O (2 at 2.10 and 4 at 2.16 Å) [FeO₆ octahedron]", "O1": "4 Mg at 2.10 Å and 2 Ni at 2.10 Å", "O2": "2 Fe at 2.10 Å and 4 Mg at 2.13 Å", "O3 and O4": "6 Mg at 2.09 to 2.12 Å", "O5": "5 Mg (2 at 2.10 and 3 at 2.11 Å) and 1 Ni at 2.11 Å", "O6": "5 Mg (1 at 2.06, 2 at 2.10 and 2 at 2.11 Å) and 1 Fe at 2.16 Å"}, "shortest_distances_of_other_pairs_Å": {"Mg–Mg": 2.96, "Mg–Ni": 2.97, "Mg–Fe": 2.99}, "lowest_mixture_of_other_formulas": [{"formula": "MgO", "space_group": "Fm-3m", "share_of_atoms": 0.75, "formation_energy_eV_per_atom": -3.047, "structure_is_from": "the Materials Project"}, {"formula": "Mg3NiO4", "space_group": "Pm-3m", "share_of_atoms": 0.125, "formation_energy_eV_per_atom": -2.607, "structure_is_from": "the Materials Project"}, {"formula": "MgFe2O4", "space_group": "P4_122", "share_of_atoms": 0.109, "formation_energy_eV_per_atom": -2.111, "structure_is_from": "the Materials Project"}, {"formula": "Ni", "share_of_atoms": 0.016}], "energy_above_that_mixture_meV_per_atom": 10}, "structure": {"cell": {"a": 8.44, "c": 4.2}, "sites": [["Mg", "2e", 0, 0.5, 0.5], ["Mg", "4k", 0.2495, 0.2495, 0.5], ["Mg", "4l", 0.2485, 0, 0], ["Mg", "4n", 0.2471, 0.5, 0], ["Ni", "1b", 0, 0, 0.5], ["Fe", "1d", 0.5, 0.5, 0.5], ["O", "1a", 0, 0, 0], ["O", "1c", 0.5, 0.5, 0], ["O", "2f", 0, 0.5, 0], ["O", "4j", 0.2502, 0.2502, 0], ["O", "4m", 0.2502, 0, 0.5], ["O", "4o", 0.2436, 0.5, 0.5]], "relaxed_in": "r²SCAN+U (U = 2.4 eV on Ni and 2.5 eV on Fe)", "before_relaxation": {"source": "a calculated one from the Materials Project", "space_group": "P4/mmm", "cell": {"a": 8.528, "c": 4.262}, "sites": [["Mg", "2e", 0, 0.5, 0.5], ["Mg", "4k", 0.249, 0.249, 0.5], ["Mg", "4l", 0.2492, 0, 0], ["Mg", "4n", 0.2499, 0.5, 0], ["Ni", "1b", 0, 0, 0.5], ["Fe", "1d", 0.5, 0.5, 0.5], ["O", "1a", 0, 0, 0], ["O", "1c", 0.5, 0.5, 0], ["O", "2f", 0, 0.5, 0], ["O", "4j", 0.2501, 0.2501, 0], ["O", "4m", 0.2505, 0, 0.5], ["O", "4o", 0.2457, 0.5, 0.5]]}}, "notes_on_the_results": {"notes": ["Through its 6 O, each Mg shares edges with 10 to 12 Mg, 0 to 2 Ni and 0 to 2 Fe, and corners with 2 to 6 Mg (Mg–O–Mg 177 to 180°), 0 to 2 Ni and 0 to 2 Fe. Through its 6 O, Ni shares edges with 12 Mg, and corners with 4 Mg and 2 Ni (Ni–O–Ni 180°). Through its 6 O, Fe shares edges with 12 Mg, and corners with 4 Mg and 2 Fe (Fe–O–Fe 180°).", "Another structure of this formula, one from the Materials Project in space group Pmmm, lies 1 meV per atom below the crystal, which counts as a tie, and has nearly the same volume.", "The lowest calculated mixture of competing phases rests on the fitted energy of Ni, with which that metal's compounds are usually off by 0.1 eV for each of its atoms, and seldom by over 0.3. Alloys and other metal-rich compounds of Ni are left out in r²SCAN+U, and one of them might lower the mixture.", "Occupations of the d shells' natural orbitals, out of 1 for each spin, with U = 2.5 eV on Fe and 2.4 eV on Ni: Ni, majority 1.00 × 4, 0.99 and minority 1.00 × 3, 0.16, 0.15; Fe, majority 1.00 × 4, 0.99 and minority 0.99, 0.14, 0.10, 0.04 × 2.", "The electrons with a U may settle in several states, and this is the lowest that a search found in this cell.", "Whether the band gap is direct is left open, since the calculated cell, of 64 atoms, is nearly 32 copies of a smaller one, whose bands it folds together."]}, "run_times": {"relaxation_and_ground_state": ["The learned potential PET-OMat, first guess at the structure, which DFT may not use (32 atoms): 16 s on 4 vCPUs (AMD EPYC).", "r²SCAN+U single point, 4 runs (32 atoms, 32 k-points, spin-polarised): 54 to 62 s each on 4 vCPUs (AMD EPYC), summing to 3.8 min.", "r²SCAN+U search for the lowest filling of the orbitals, 2 runs (spin-polarised, light settings): 28 s (64 atoms, 4 k-points) and 5.4 min (32 atoms, 8 k-points) on 4 vCPUs (AMD EPYC).", "r²SCAN+U single point, 7 runs (32 atoms): from 13 s (32 k-points, light settings) to 29 s (32 k-points, spin-polarised) on 4 vCPUs (AMD EPYC), summing to 2.5 min.", "r²SCAN+U single point, 10 runs (spin-polarised): from 12 s (64 atoms, 16 k-points, light settings) to 36 s (64 atoms, 5×5×5 k-mesh) on 16 vCPUs (AMD EPYC), summing to 3.4 min.", "r²SCAN+U relaxation (32 atoms, 32 k-points, spin-polarised, 5 steps): 15 s on 16 vCPUs (AMD EPYC).", "r²SCAN+U single point with band energies, 2 runs (64 atoms, 5×5×5 k-mesh, spin-polarised): 84 s (bands at 52 k-points) and 99 s (bands at 42 k-points) on 16 vCPUs (AMD EPYC).", "Together these used 2.6 vCPU-hours."]}}